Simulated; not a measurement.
{"formula": "Ba2In2Bi2Sb", "space_group": "C2/m", "property": "plasma frequency and Fermi velocity", "method": {"name": "r²SCAN+rVV10", "program": "The DFT code and BoltzTraP2 26.3.1", "known_error": "In our tests on 28 metals, its plasma frequencies missed the measured ones by 13% in the median and were mostly too high, most of all in the magnets Fe and FeSn, at 1.7 and 2.6 times the measured."}, "notes": ["BoltzTraP2 interpolated the bands from 1822 irreducible k-points. The sums over the Fermi surface are at 300 K, without spin–orbit coupling. The plasma frequency is Drude's, unscreened. All electrons are taken to have one mean free path λ, which isn't calculated. Correlations that make electrons heavier are left out."], "structure": {"cell": {"a": 13.439, "b": 4.407, "c": 8.847, "beta": 110.21}, "sites": [["Ba", "4i", 0.4907, 0, 0.7114], ["In", "4i", 0.2248, 0, 0.1083], ["Bi", "4i", 0.2106, 0, 0.6127], ["Sb", "2a", 0, 0, 0]], "relaxed_in": "r²SCAN+rVV10", "starting_structure": "a calculated one from the Alexandria database"}, "values": {"plasma_frequency_eV": 4.16, "rms_fermi_velocity_1e5_m_per_s": 8.87, "resistivity_times_mean_free_path_1e-16_ohm_m2": 27.0, "lowest_plasma_frequency_eV": 1.07, "highest_plasma_frequency_eV": 5.11, "resistivity_times_mean_free_path_along_best_axis_1e-16_ohm_m2": 18.0, "resistivity_times_mean_free_path_along_worst_axis_1e-16_ohm_m2": 306}, "ground_state": {"method": "r²SCAN+rVV10", "program": "dft", "energy_above_hull_meV_per_atom": 122, "magnetic_order": "none"}, "notes_on_the_results": {"notes": ["The plasma frequency is 5.11 eV along c, 4.96 along b and 1.07 normal to the bc plane, with a root mean square of 4.16. On their own k-mesh, these sums have 0.30 states per eV and atom at the Fermi level.", "The resistivity times λ is 18.0 × 10⁻¹⁶ Ω m² along c, 19.1 along b and 306 normal to the bc plane, with a harmonic mean of 27.0."]}, "run_times": {"this_property": ["r²SCAN+rVV10 single point with band energies, 7 runs (7 atoms, 200 k-points): from 10 s (bands at 262 k-points) to 53 s (bands at 1,822 k-points) on 16 vCPUs, summing to 2.2 min.", "BoltzTraP2, band interpolation and Boltzmann transport, 4 runs (7 atoms, 4 bands): from 4 s (112 irreducible k-points) to 15 s (1,822 irreducible k-points) on 4 vCPUs (AMD EPYC), summing to 28 s.", "Together these used 37 vCPU-minutes."]}}